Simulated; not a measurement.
{"formula": "Sr2Ca2Bi2O", "space_group": "I4/mmm", "property": "Seebeck coefficient against doping and temperature", "of": {"carriers": "electrons"}, "method": {"name": "Boltzmann equation at a constant relaxation time, on r²SCAN's bands with spin–orbit coupling and without rVV10", "program": "The DFT code and BoltzTraP2 26.3.1", "known_error": "In our tests on 18 doped crystals with gaps under 1 eV in r²SCAN, it missed 76 measured coefficients by 24 μV/K in the median, and nine in ten by under 100. Our checks add no k-points between the lines that a note describes, so a value can occasionally be off by several times what they show, above all where many bands cross near an edge, as in a supercell."}, "notes": ["Each mass is that of one parabolic band with as many electrons and the same conductivity or Seebeck coefficient. Those are of the electrons alone, and count the undoped crystal's own among them.", "The values without an axis are for grains of all orientations side by side.", "While one sign of carrier conducts, the coefficient depends on how the relaxation time changes with energy, and not on its length. The second set of values has scattering in proportion to the density of states, which in doped crystals missed measurements by more, nearly always falling short, and sometimes had the wrong sign.", "Doping only moves the Fermi level in the static crystal's bands, which is crude at 10²¹ per cm³. Phonon drag and polarons are left out, and whether the crystal can be so doped or so heated isn't calculated.", "The remaining notes are on the crystal's structure and ground state.", "Without spin–orbit coupling, the gap in r²SCAN+rVV10 of a compound of Pb, Bi or Po can be far wider than the real one, as it is in PbTe and Bi₂Te₃.", "With spin–orbit coupling a gap in r²SCAN+rVV10 is usually too narrow, so it needn't be nearer the real one than the gap without."], "caution": "Some of these results are doubtful; see the notes after them.", "structure": {"cell": {"a": 4.817, "c": 17.079}, "sites": [["Sr", "4e", 0, 0, 0.1641], ["Ca", "4c", 0, 0.5, 0], ["Bi", "4e", 0, 0, 0.3653], ["O", "2a", 0, 0, 0]], "relaxed_in": "r²SCAN+rVV10", "starting_structure": "a calculated one, made by putting other elements into a structure from the Materials Project or the Crystallography Open Database and relaxing it with the learned potential PET-OMat"}, "values": {"net_doping_per_cm3": [1e+18, 1e+19, 1e+20, 1e+21], "seebeck_coefficient_microvolt_per_K": {"300 K": [-321, -143, -43, null], "600 K": [-414, -227, -85, null], "900 K": [-283, -284, -129, null]}, "seebeck_coefficient_with_scattering_by_density_of_states_microvolt_per_K": {"300 K": [-269, -97, -11, null], "600 K": [-354, -167, -29, null], "900 K": [-306, -214, -53, null]}, "seebeck_coefficient_by_axis_microvolt_per_K": {"a": {"300 K": [-320, -142, -42, null], "600 K": [-414, -226, -86, null], "900 K": [-285, -283, -130, null]}, "c": {"300 K": [-330, -153, -47, null], "600 K": [-426, -238, -83, null], "900 K": [-259, -288, -123, null]}}, "conductivity_over_relaxation_time_1e18_per_ohm_m_s": {"300 K": [0.13, 1.3, 9.0, null], "600 K": [0.12, 1.1, 8.6, null], "900 K": [0.15, 0.97, 7.8, null]}, "conductivity_over_relaxation_time_by_axis_1e18_per_ohm_m_s": {"a": {"300 K": [0.19, 1.7, 12, null], "600 K": [0.16, 1.5, 12, null], "900 K": [0.21, 1.3, 11, null]}, "c": {"300 K": [0.027, 0.27, 2.3, null], "600 K": [0.026, 0.25, 2.2, null], "900 K": [0.037, 0.23, 1.9, null]}}, "undoped_seebeck_coefficient_microvolt_per_K": {"300 K": -83, "600 K": -46, "900 K": -28}, "undoped_seebeck_coefficient_with_scattering_by_density_of_states_microvolt_per_K": {"300 K": -341, "600 K": -244, "900 K": -181}, "undoped_seebeck_coefficient_by_axis_microvolt_per_K": {"a": {"300 K": -68, "600 K": -45, "900 K": -33}, "c": {"300 K": -330, "600 K": -58, "900 K": 28}}, "undoped_conductivity_over_relaxation_time_1e18_per_ohm_m_s": {"300 K": 8.8e-06, "600 K": 0.0088, "900 K": 0.11}, "undoped_conductivity_over_relaxation_time_by_axis_1e18_per_ohm_m_s": {"a": {"300 K": 1.2e-05, "600 K": 0.012, "900 K": 0.16}, "c": {"300 K": 1.5e-06, "600 K": 0.0019, "900 K": 0.028}}, "undoped_carriers_of_each_sign_per_cm3": {"300 K": 35000000000000.0, "600 K": 4.2e+16, "900 K": 6.3e+17}, "fermi_level_above_the_conduction_band_bottom_eV": {"300 K": [-0.03, 0.05, 0.24, null], "600 K": [-0.12, 0.01, 0.22, null], "900 K": [-0.22, -0.05, 0.19, null]}, "conductivity_mass_in_electron_masses": {"300 K": [0.21, 0.23, 0.31, null], "600 K": [0.24, 0.25, 0.33, null], "900 K": [0.28, 0.29, 0.36, null]}, "seebeck_mass_in_electron_masses": {"300 K": [0.26, 0.26, 0.31, null], "600 K": [0.28, 0.28, 0.32, null], "900 K": [0.3, 0.31, 0.36, null]}, "highest_power_factor_over_relaxation_time_1e10_W_per_m_K2_s": {"300 K": 2.6, "600 K": 8.4, "900 K": 20}, "doping_at_that_power_factor_per_cm3": {"300 K": 1e+19, "600 K": 5e+20, "900 K": 7e+20}, "seebeck_coefficient_at_that_power_factor_microvolt_per_K": {"300 K": -140, "600 K": -55, "900 K": -82}, "with_a_coefficient_of_at_least_100_microvolt_per_K": {"highest_power_factor_over_relaxation_time_1e10_W_per_m_K2_s": {"600 K": 6.8, "900 K": 14}, "doping_at_that_power_factor_per_cm3": {"600 K": 4e+19, "900 K": 2e+20}, "seebeck_coefficient_at_that_power_factor_microvolt_per_K": {"600 K": -138, "900 K": -101}}, "gap_of_these_bands_eV": 0.61}, "ground_state": {"method": "r²SCAN+rVV10", "program": "dft", "energy_above_hull_meV_per_atom": 0, "magnetic_order": "none"}, "notes_on_the_results": {"notes": ["The undoped crystal's own electrons and holes change the coefficient by 10 μV/K or more up to 10¹⁸ per cm³ at 900 K, and the second set's often at heavier doping and lower temperature too. Those values hang on the gap, and on giving electrons and holes the same relaxation time. r²SCAN usually makes a gap too narrow. HSE06 gives these bands a gap of 0.75 eV.", "The bands have a gap of 0.61 eV, against a gap of 1.12 eV without spin–orbit coupling.", "Within 0.3 eV of their bottom, the conduction bands have minima at the zone-boundary point k = (0, 0, 1) (one valley). Here k is in the reciprocal axes of the conventional cell. Valleys with a barrier of under 15 meV between them count as one. Where two bands cross, the interpolation can make the crossing look like a valley.", "The sums count the calculated bands' states within 1.2 eV of the band edges, with BoltzTraP2's limit on the Fermi function's argument (fd._FD_XMAX) set to 60. For the second set, our script finds the mean squared velocity at each energy in bins of 0.005 meV, on up to eight randomly shifted k-meshes.", "BoltzTraP2 interpolated the bands from 170 k-points that symmetry leaves distinct, and misses further points near the edges by about 1 meV. The crystal's lattice planes lie up to 8.5 Å apart, so each k-point near a band edge was put on a line of 12 across the zone, at right angles to those planes. As a check, the sums were repeated with lines of half as many, and with a Fourier series that is smoother from one line to the next, each time with other random shifts. That changes the given tables of Seebeck coefficients and conductivities by 3% or less, with a coefficient's size taken as at least 86 μV/K and at most 500.", "The undoped values hang on the gap, and the coefficient above all on the assumption that electrons and holes have the same relaxation time. At 300 and 600 K they hold only for a perfect crystal, since a real one's defects can outnumber so few carriers.", "A null Seebeck coefficient at one doping is where the Fermi level would lie over 0.5 eV beyond the gap, which wasn't calculated.", "The highest power factor is sought among the dopings of 10¹⁷ to 10²¹ per cm³ that give the coefficient the carriers' own sign, and leave the Fermi level within 0.5 eV of the gap. At 600 and 900 K it is still rising at one of those limits. At 600 and 900 K its coefficient is under 100 μV/K in size, so the carriers' own conduction of heat would leave a poor thermoelectric."]}, "run_times": {"this_property": ["r²SCAN single point, 2 runs (7 atoms): 5 s (75 k-points) and 7 s (243 k-points) on 4 vCPUs (AMD EPYC).", "r²SCAN single point with band energies, 2 runs (7 atoms, 75 k-points): 5 s (bands at 6 k-points) and 10 s (bands at 39 k-points) on 4 vCPUs (AMD EPYC).", "r²SCAN+SOC single point with band energies, 4 runs (7 atoms, 75 k-points): from 10 s (bands at 30 k-points) to 18 s (bands at 39 k-points) on 16 vCPUs (AMD EPYC), summing to 51 s.", "r²SCAN+SOC single point with band energies (7 atoms, 75 k-points, bands at 63 k-points): 68 s on 4 vCPUs (Intel Xeon).", "BoltzTraP2, band interpolation and Boltzmann transport, 3 runs (7 atoms, 8 bands): from 13 s to 24 s (both of those: 170 irreducible k-points) on 4 vCPUs (AMD EPYC), summing to 53 s.", "BoltzTraP2, band interpolation and search for valleys (7 atoms, 8 bands, 113 irreducible k-points): 5 s on 4 vCPUs (AMD EPYC).", "Together these used 24 vCPU-minutes."]}}